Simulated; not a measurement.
{"formula": "NaTlSiF6", "space_group": "P312", "property": "effective masses", "method": {"name": "r²SCAN without spin–orbit coupling or phonons, as the bare bands' conductivity masses, averaged over each edge's carriers at 300 K", "program": "The DFT code and BoltzTraP2 26.3.1", "known_error": "Without spin–orbit coupling, masses in compounds of Tl, Pb, Bi, Po or At can be far off, and in our tests on two lead chalcogenides were about four times the measured ones or more."}, "notes": ["A carrier's mass is the harmonic mean over directions.", "The distance to the next band is the least at one k-point, among the states within 0.1 eV of the edge.", "Spin–orbit coupling on its heavy atoms can change the masses markedly.", "Coordinates of k are in the reciprocal axes of the conventional cell.", "The remaining notes are on the crystal's structure and ground state.", "Without spin–orbit coupling, the gap in r²SCAN of a halide of Tl or Pb is typically about 10% too narrow.", "With spin–orbit coupling a gap in r²SCAN is usually too narrow, so it needn't be nearer the real one than the gap without."], "values": {"electron_mass_mₑ": 1.0, "electron_masses_by_direction_mₑ": {"in the ab plane": 0.89, "along c": 1.4}, "electron_density_of_states_mass_mₑ": 2.1, "effective_density_of_conduction_states_at_300_K_per_cm3": 7.7e+19, "conduction_bottom_at": "M", "distance_to_the_next_conduction_band_eV": 1.1, "hole_mass_mₑ": 1.7, "hole_masses_by_direction_mₑ": {"in the ab plane": 2.3, "along c": 1.1}, "hole_density_of_states_mass_mₑ": 3.3, "effective_density_of_valence_states_at_300_K_per_cm3": 1.5e+20, "valence_top_at": "near k = (0.33, 0.33, 0.16)", "distance_to_the_next_valence_band_eV": 1.15}, "structure": {"cell": {"a": 5.492, "c": 5.633}, "sites": [["Na", "1a", 0, 0, 0], ["Tl", "1d", "1/3", "2/3", 0.5], ["Si", "1e", "2/3", "1/3", 0], ["F", "6l", 0.4097, 0.084, 0.8268]], "relaxed_in": "r²SCAN", "starting_structure": "a calculated one from the Alexandria database"}, "ground_state": {"method": "r²SCAN", "program": "dft", "energy_above_hull_meV_per_atom": 29, "magnetic_order": "none"}, "run_times": {"this_property": ["r²SCAN single point with band energies, 3 runs (9 atoms, 81 k-points): from 3 s (bands at 1 k-point) to 15 s (bands at 65 k-points) on 4 vCPUs, summing to 31 s.", "r²SCAN single point with band energies, 3 runs (9 atoms, 81 k-points): from 14 s (bands at 270 k-points) to 16 s (bands at 320 k-points) on 16 vCPUs (Intel Xeon), summing to 44 s.", "BoltzTraP2, band interpolation and Boltzmann transport (9 atoms, 2 bands, 458 irreducible k-points): 7 s on 4 vCPUs (AMD EPYC).", "Together these used 14 vCPU-minutes."]}}